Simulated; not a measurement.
{"formula": "(C6H10N2)Cl2", "space_group": "P-1", "property": "relaxed structure and formation energy", "method": {"name": "r²SCAN+rVV10", "program": "dft", "known_error": "On molecular and organic crystals with hydrogen in our tests, none with a Hubbard U, it put 14 formation energies 0.1 eV per atom below their measured enthalpies, and made volumes 5% too small, on average. Its competing phases and elements may have used any of our builds. Put on one zero, their energies agreed within 0.13 meV per atom in nine of ten, but about one magnetic run in fifty ended in another state."}, "notes": ["The hull is built from a list of measured and predicted phases of these elements, in the same method. Most of those were relaxed by a learned potential and then loosely by DFT, which in a few left the potential's cell as it was.", "The formation energy leaves out zero-point energy, which matters with so much hydrogen, and in our tests those of compounds rich in N–H bonds lay 0.06 to 0.19 eV per atom below their measured enthalpies.", "The cohesive energy is relative to free atoms, and not to free molecules.", "An organic compound can lie far above the hull and still keep, since its bonds change only over high barriers.", "A label such as C1 counts that element's sites, in the structure's order.", "The formation energy is relative to graphite, H₂ molecules, N₂ molecules and Cl₂ molecules.", "In a crystal of molecules, the gap in r²SCAN+rVV10 was typically 35 to 45% narrower than by G₀W₀ in our tests."], "values": {"formation_energy_eV_per_atom": -0.309, "energy_above_hull_meV_per_atom": 147, "cohesive_energy_eV_per_atom": 4.4, "band_gap_eV": 4.19, "gap_is_direct": false, "least_direct_gap_eV": 4.4, "density_g_per_cm3": 1.57, "volume_Å3_per_atom": 9.56, "magnetic_order": "none", "dimensions_of_bonding": 0, "is_polar": false, "nearest_neighbours_Å": {"H–N": 1.04, "C–H": 1.08, "C–C": 1.39, "H–Cl": 2.12}, "neighbours": {"C1": "2 C at 1.39 Å and 1 N at 1.45 Å", "C2 and C3": "1 H at 1.08 Å and 2 C at 1.39 Å (C–C–C 119°)", "H1, H4 and H5": "1 N at 1.04 to 1.05 Å, facing 1 Cl at 2.12 to 2.20 Å (N–H···Cl 160 to 171°)", "H2 and H3": "1 C at 1.08 Å", "N": "3 H (2 at 1.04 and 1 at 1.05 Å) and 1 C at 1.45 Å", "Cl": "3 H (1 at 2.12, 1 at 2.16 and 1 at 2.20 Å)"}, "lowest_mixture_of_other_formulas": [{"formula": "NH4Cl", "space_group": "P-43m", "share_of_atoms": 0.6, "formation_energy_eV_per_atom": -0.706, "structure_is_from": "the Materials Project"}, {"formula": "C", "share_of_atoms": 0.275}, {"formula": "CH4", "space_group": "I-43m", "share_of_atoms": 0.125, "formation_energy_eV_per_atom": -0.258, "structure_is_from": "the Materials Project"}], "energy_above_that_mixture_meV_per_atom": 147}, "measured": ["Measured at 100 K: a = 4.285 Å, b = 5.805 Å, c = 8.626 Å, α = 71.03°, β = 76.87° and γ = 79.63° (Chemical Communications, 2006; COD 7101077). The relaxed volume is 2.6% smaller. In the measured cell, the relaxed fractional coordinates put every atom but H within 0.02 Å of its measured place, and every H within 0.16 Å. A measured place of H is often rough, above all where it was found with X-rays, which hardly see H and put it too near the atom that it is bonded to.", "Measured: volume 9.82 Å³/atom (100 K, diffraction)."], "structure": {"cell": {"a": 4.241, "b": 5.781, "c": 8.569, "alpha": 71.05, "beta": 75.87, "gamma": 78.87}, "sites": [["C", "2i", 0.0676, 0.4336, 0.1579], ["C", "2i", 0.0697, 0.7283, 0.8873], ["C", "2i", 0.1392, 0.6608, 0.0475], ["H", "2i", 0.0696, 0.6687, 0.5804], ["H", "2i", 0.1238, 0.905, 0.7985], ["H", "2i", 0.2503, 0.7825, 0.0857], ["H", "2i", 0.2606, 0.487, 0.3425], ["H", "2i", 0.2851, 0.1868, 0.3485], ["N", "2i", 0.1422, 0.3583, 0.3255], ["Cl", "2i", 0.4401, 0.8011, 0.3707]], "relaxed_in": "r²SCAN+rVV10", "before_relaxation": {"source": "a measured one from the Crystallography Open Database", "space_group": "P-1", "cell": {"a": 4.285, "b": 5.805, "c": 8.626, "alpha": 71.03, "beta": 76.87, "gamma": 79.63}, "sites": [["C", "2i", 0.0665, 0.4327, 0.1576], ["C", "2i", 0.0729, 0.7276, 0.8887], ["C", "2i", 0.1409, 0.6587, 0.0486], ["H", "2i", 0.0477, 0.6601, 0.5979], ["H", "2i", 0.1211, 0.882, 0.8121], ["H", "2i", 0.237, 0.7651, 0.0827], ["H", "2i", 0.2443, 0.4713, 0.3376], ["H", "2i", 0.2667, 0.21, 0.3439], ["N", "2i", 0.1393, 0.3562, 0.3263], ["Cl", "2i", 0.4357, 0.801, 0.3715]]}}, "notes_on_the_results": {"notes": ["DFT reaches this structure both by itself and after a learned potential has taken the relaxation's first steps. No distortion of lower symmetry was looked for, except any that an order of spins or orbitals brings, so the crystal may be unstable against one.", "The strongest bonds, judged by their lengths, form separate C₆H₁₀N₂ groups and single Cl atoms, and the shortest contact between those is H–Cl at 2.12 Å. Between atoms other than H it is N–Cl at 3.15 Å.", "Another structure of this formula, a measured one (COD 7101064) in space group C2/c, made of separate Cl and C₆H₁₀N₂ groups whose atoms are bonded differently, lies 16 meV per atom above the crystal.", "No moments survive from a start with parallel spins.", "The band gap is indirect, from the zone-boundary point k = (0.5, 0, 0.5) to the zone-boundary point k = (0, 0.5, 0). The least direct gap lies at the zone-boundary point k = (0.5, 0, 0.5). Here k is in the reciprocal axes of the conventional cell."]}, "run_times": {"relaxation_and_ground_state": ["r²SCAN+rVV10 single point, 2 runs (20 atoms, 60 k-points, spin-polarised): 4 to 7 s each on 16 vCPUs (AMD EPYC).", "r²SCAN+rVV10 relaxation, 5 runs (20 atoms): from 6 s (36 k-points, 6 steps) to 15 s (60 k-points, 12 steps) on 16 vCPUs, summing to 50 s.", "r²SCAN+rVV10 single point with band energies, 2 runs (20 atoms, 60 k-points): 6 s (bands at 29 k-points) and 12 s (bands at 173 k-points) on 16 vCPUs (AMD EPYC).", "Together these used 21 vCPU-minutes."]}}